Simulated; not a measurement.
{"formula": "Cu3Au", "space_group": "Pm-3m", "property": "relaxed structure and ground state", "method": {"name": "PBE+D3", "program": "dft", "in_general": "The crystal is relaxed with density functional theory in a plane-wave PAW code, using PBE+D3, with spin. That is PBE, a GGA functional, with the D3(BJ) correction for dispersion forces. DFT starts from a learned potential's guess (PET-MAD or PET-OMat) where that lies near the starting structure, and from the starting structure too where the guess goes far. A few collinear magnetic orders are tried wherever a moment survives, and the relaxation keeps the starting symmetry unless such an order lowers it. All this is at 0 K, for perfectly ordered crystals, without zero-point energy, spin–orbit coupling or a Hubbard U.", "caveats": ["It also exists as a random alloy. This is the ordered form, which has the same cubic axes."]}, "structure": {"cell": {"a": 3.719}, "sites": [["Cu", "3c", 0, 0.5, 0.5], ["Au", "1a", 0, 0, 0]], "relaxed_in": "PBE+D3", "starting_structure": "a measured one from the Crystallography Open Database", "before_relaxation": {"space_group": "Pm-3m", "cell": {"a": 3.74}, "sites": [["Cu", "3c", 0, 0.5, 0.5], ["Au", "1a", 0, 0, 0]]}}, "values": {"volume_Å3_per_atom": 12.86, "density_g_per_cm3": 12.51, "formation_energy_eV_per_atom": -0.032, "band_gap_eV": 0.0, "magnetic_order": "none"}, "measured": ["Measured at an unlisted temperature: a = 3.740 Å (Crystal Structures, page 89, 1973; COD 9013496). The relaxed volume is 1.7% smaller."], "notes_on_the_results": {"notes": ["Relaxed Cu₃Au: space group Pm-3m, 4 atoms in the primitive cell, 12.86 Å³ per atom, 12.51 g/cm³", "Neighbours: Cu has 8 Cu at 2.63 Å and 4 Au at 2.63 Å [cuboctahedron]. Au has 12 Cu at 2.63 Å [cuboctahedron]. The shortest Au–Au distance is 3.72 Å.", "Formation energy: −0.032 eV per atom, from fcc Cu (space group Fm-3m) and fcc Au (space group Fm-3m).", "Magnetism: no moments. No lower state came from starting with parallel spins.", "Band gap (PBE+D3): none, so it is a metal. The density of states at the Fermi level, averaged over about 0.1 eV, is 0.27 per eV per atom."]}, "run_times": {"this_calculation": ["PBE+D3 single point, 4 runs (4 atoms): from 3 s (686 k-points, light settings) to 5 s (686 k-points, spin-polarised, light settings) on 4 vCPUs (AMD EPYC), summing to 16 s.", "PBE+D3 relaxation, 2 runs (4 atoms, 5 steps): 7 s (686 k-points) and 10 s (4,394 k-points) on 4 vCPUs (AMD EPYC).", "PBE+D3 single point with band energies (4 atoms, 864 k-points, bands at 146 k-points): 7 s on 4 vCPUs (AMD EPYC).", "s-dftd3, D3 dispersion energies at several volumes (4 atoms): 2 s on 4 vCPUs (AMD EPYC).", "Together these used 2.8 vCPU-minutes."]}}